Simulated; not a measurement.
{"formula": "TbCu(SO4)(OH)3", "space_group": "Pnma", "property": "infrared spectrum", "method": {"name": "r²SCAN, from the harmonic vibrations at Γ and the Born charges, with those charges from Berry phases, and with the electronic permittivity in HSE06", "program": "our DFT code", "known_error": "In our tests of r²SCAN on 200 measured infrared and Raman lines of 41 crystals, half of the frequencies were within 1.6% and nine in ten within 7%, soft ones worst, but no intensity was compared with a measurement; none of those tests used our PAW files with 4f in the core or was on a magnet."}, "notes": ["In our tests HSE06's electronic permittivity was 5% below the measured one in MnO, and 7 to 25% below PBEsol+U's in four oxides.", "By symmetry, the optical modes are 21Ag + 15B1g + 21B2g + 15B3g, seen in Raman spectra alone; 23B1u + 17B2u + 23B3u, seen in infrared spectra alone; and 18Au, seen in neither.", "Only a few kinds of bond are examined in naming a mode's motion, so it may also stretch others.", "The lines are at their harmonic, transverse frequencies. Stability away from Γ wasn't calculated. Intensities are areas, averaged over directions and for a mole of the formula as it's written. A relative one has the largest as 100, and is null where symmetry forbids the line. Brackets give the direction of the field that is absorbed. Only the main shares of the kinetic energy are given.", "Harmonic stretches of bonds to H lie several per cent above the real ones.", "The remaining notes are on the crystal's structure and ground state.", "Tb is calculated as trivalent, with its 4f electrons held in the core, so their moment and levels are left out. Its PAW file is pslibrary's, regenerated with an added f projector that was set by agreement with VASP.", "Tb's filled 4f level can really lie above the anions' bands, and narrow the gap greatly.", "r²SCAN can choose the wrong magnetic order, or give one to a crystal that really has none."], "caution": "Some of these results are doubtful; see the notes after them.", "values": {"infrared_active_lines": 63, "strongest_line_cm-1": 1092, "its_intensity_km_per_mol": 1338, "total_intensity_km_per_mol": 8183, "highest_polar_longitudinal_frequency_cm-1": 3737, "lines": [{"frequency_cm-1": 30, "symmetry": "Au", "relative_intensity": null, "raman_active": false, "kinetic_energy": "O 68%, Tb 16%"}, {"frequency_cm-1": 50, "symmetry": "Au", "relative_intensity": null, "raman_active": false, "kinetic_energy": "Cu 53%, O 30%, Tb 16%"}, {"frequency_cm-1": 53, "symmetry": "B3u (∥ a)", "relative_intensity": 0, "raman_active": false, "kinetic_energy": "Tb 50%, O 25%, Cu 21%"}, {"frequency_cm-1": 71, "symmetry": "B2u (∥ b)", "relative_intensity": 0, "raman_active": false, "kinetic_energy": "Cu 69%, O 24%"}, {"frequency_cm-1": 73, "symmetry": "B1g", "relative_intensity": null, "raman_active": true, "kinetic_energy": "O 80%", "motion": "turns SO₄ groups"}, {"frequency_cm-1": 82, "symmetry": "B3g", "relative_intensity": null, "raman_active": true, "kinetic_energy": "O 65%, Tb 19%, S 16%"}, {"frequency_cm-1": 89, "symmetry": "B2u (∥ b)", "relative_intensity": 0, "raman_active": false, "kinetic_energy": "O 79%, Cu 16%", "motion": "turns SO₄ groups"}, {"frequency_cm-1": 90, "symmetry": "B1u (∥ c)", "relative_intensity": 1, "raman_active": false, "kinetic_energy": "Cu 55%, O 31%"}, {"frequency_cm-1": 90, "symmetry": "Ag", "relative_intensity": null, "raman_active": true, "kinetic_energy": "O 55%, S 24%, Tb 22%", "motion": "shifts SO₄ groups"}, {"frequency_cm-1": 93, "symmetry": "Au", "relative_intensity": null, "raman_active": false, "kinetic_energy": "Cu 42%, Tb 36%, O 21%"}, {"frequency_cm-1": 95, "symmetry": "B3u (∥ a)", "relative_intensity": 0, "raman_active": false, "kinetic_energy": "Cu 47%, Tb 23%, O 21%"}, {"frequency_cm-1": 99, "symmetry": "B2g", "relative_intensity": null, "raman_active": true, "kinetic_energy": "Tb 76%, O 19%"}, {"frequency_cm-1": 106, "symmetry": "B2g", "relative_intensity": null, "raman_active": true, "kinetic_energy": "O 67%, S 16%, Tb 16%"}, {"frequency_cm-1": 109, "symmetry": "B1u (∥ c)", "relative_intensity": 0, "raman_active": false, "kinetic_energy": "Tb 74%"}, {"frequency_cm-1": 112, "symmetry": "B3g", "relative_intensity": null, "raman_active": true, "kinetic_energy": "O 92%", "motion": "turns SO₄ groups"}, {"frequency_cm-1": 115, "symmetry": "Ag", "relative_intensity": null, "raman_active": true, "kinetic_energy": "Tb 81%, O 15%"}, {"frequency_cm-1": 121, "symmetry": "B3u (∥ a)", "relative_intensity": 2, "raman_active": false, "kinetic_energy": "O 65%, Tb 21%"}, {"frequency_cm-1": 127, "symmetry": "B1u (∥ c)", "relative_intensity": 6, "raman_active": false, "kinetic_energy": "O 48%, Cu 22%"}, {"frequency_cm-1": 128, "symmetry": "B2u (∥ b)", "relative_intensity": 4, "raman_active": false, "kinetic_energy": "O 70%"}, {"frequency_cm-1": 129, "symmetry": "B2g", "relative_intensity": null, "raman_active": true, "kinetic_energy": "Tb 83%"}, {"frequency_cm-1": 132, "symmetry": "Au", "relative_intensity": null, "raman_active": false, "kinetic_energy": "O 78%", "motion": "turns SO₄ groups"}, {"frequency_cm-1": 132, "symmetry": "B1g", "relative_intensity": null, "raman_active": true, "kinetic_energy": "O 87%", "motion": "turns SO₄ groups"}, {"frequency_cm-1": 137, "symmetry": "Ag", "relative_intensity": null, "raman_active": true, "kinetic_energy": "Tb 59%, O 36%"}, {"frequency_cm-1": 141, "symmetry": "B1g", "relative_intensity": null, "raman_active": true, "kinetic_energy": "O 50%, Tb 49%"}, {"frequency_cm-1": 143, "symmetry": "Ag", "relative_intensity": null, "raman_active": true, "kinetic_energy": "O 63%, Tb 23%"}, {"frequency_cm-1": 144, "symmetry": "B1u (∥ c)", "relative_intensity": 2, "raman_active": false, "kinetic_energy": "O 78%"}, {"frequency_cm-1": 147, "symmetry": "B2u (∥ b)", "relative_intensity": 0, "raman_active": false, "kinetic_energy": "Cu 58%, O 27%"}, {"frequency_cm-1": 147, "symmetry": "B3g", "relative_intensity": null, "raman_active": true, "kinetic_energy": "O 57%, Tb 43%", "motion": "turns SO₄ groups"}, {"frequency_cm-1": 149, "symmetry": "Au", "relative_intensity": null, "raman_active": false, "kinetic_energy": "Cu 52%, O 41%"}, {"frequency_cm-1": 154, "symmetry": "B3u (∥ a)", "relative_intensity": 8, "raman_active": false, "kinetic_energy": "O 57%, S 21%, Cu 18%", "motion": "shifts SO₄ groups"}, {"frequency_cm-1": 165, "symmetry": "B2g", "relative_intensity": null, "raman_active": true, "kinetic_energy": "O 78%, S 21%", "motion": "shifts SO₄ groups"}, {"frequency_cm-1": 178, "symmetry": "Au", "relative_intensity": null, "raman_active": false, "kinetic_energy": "Cu 70%, O 23%"}, {"frequency_cm-1": 178, "symmetry": "B2u (∥ b)", "relative_intensity": 3, "raman_active": false, "kinetic_energy": "Cu 68%, O 22%"}, {"frequency_cm-1": 186, "symmetry": "B1u (∥ c)", "relative_intensity": 0, "raman_active": false, "kinetic_energy": "Cu 60%, O 33%"}, {"frequency_cm-1": 187, "symmetry": "B3u (∥ a)", "relative_intensity": 3, "raman_active": false, "kinetic_energy": "Cu 41%, O 34%, Tb 21%"}, {"frequency_cm-1": 193, "symmetry": "B3g", "relative_intensity": null, "raman_active": true, "kinetic_energy": "O 70%, Tb 20%"}, {"frequency_cm-1": 197, "symmetry": "Au", "relative_intensity": null, "raman_active": false, "kinetic_energy": "O 69%, S 16%", "motion": "shifts SO₄ groups"}, {"frequency_cm-1": 197, "symmetry": "B2u (∥ b)", "relative_intensity": 8, "raman_active": false, "kinetic_energy": "O 80%"}, {"frequency_cm-1": 199, "symmetry": "B1u (∥ c)", "relative_intensity": 6, "raman_active": false, "kinetic_energy": "O 37%, Tb 30%, Cu 29%"}, {"frequency_cm-1": 201, "symmetry": "B3u (∥ a)", "relative_intensity": 0, "raman_active": false, "kinetic_energy": "Cu 58%, O 37%"}, {"frequency_cm-1": 203, "symmetry": "B1g", "relative_intensity": null, "raman_active": true, "kinetic_energy": "O 62%, Tb 23%", "motion": "shifts SO₄ groups"}, {"frequency_cm-1": 206, "symmetry": "Ag", "relative_intensity": null, "raman_active": true, "kinetic_energy": "O 75%, S 15%"}, {"frequency_cm-1": 220, "symmetry": "B1u (∥ c)", "relative_intensity": 0, "raman_active": false, "kinetic_energy": "O 46%, Cu 39%"}, {"frequency_cm-1": 225, "symmetry": "B3u (∥ a)", "relative_intensity": 5, "raman_active": false, "kinetic_energy": "O 41%, Tb 27%, Cu 24%"}, {"frequency_cm-1": 230, "symmetry": "B1g", "relative_intensity": null, "raman_active": true, "kinetic_energy": "O 87%", "motion": "shifts OH groups"}, {"frequency_cm-1": 231, "symmetry": "B2g", "relative_intensity": null, "raman_active": true, "kinetic_energy": "O 63%, S 19%, Tb 17%", "motion": "shifts SO₄ groups"}, {"frequency_cm-1": 232, "symmetry": "B3g", "relative_intensity": null, "raman_active": true, "kinetic_energy": "O 84%", "motion": "shifts OH groups"}, {"frequency_cm-1": 265, "symmetry": "B2u (∥ b)", "relative_intensity": 10, "raman_active": false, "kinetic_energy": "O 82%", "motion": "shifts OH groups"}, {"frequency_cm-1": 268, "symmetry": "Au", "relative_intensity": null, "raman_active": false, "kinetic_energy": "O 84%", "motion": "shifts OH groups"}, {"frequency_cm-1": 304, "symmetry": "Ag", "relative_intensity": null, "raman_active": true, "kinetic_energy": "O 93%", "motion": "shifts OH groups"}, {"frequency_cm-1": 305, "symmetry": "B2g", "relative_intensity": null, "raman_active": true, "kinetic_energy": "O 93%", "motion": "shifts OH groups"}, {"frequency_cm-1": 329, "symmetry": "Ag", "relative_intensity": null, "raman_active": true, "kinetic_energy": "O 91%", "motion": "shifts OH groups"}, {"frequency_cm-1": 329, "symmetry": "B2g", "relative_intensity": null, "raman_active": true, "kinetic_energy": "O 90%", "motion": "shifts OH groups"}, {"frequency_cm-1": 334, "symmetry": "B2u (∥ b)", "relative_intensity": 4, "raman_active": false, "kinetic_energy": "O 76%", "motion": "shifts OH groups"}, {"frequency_cm-1": 335, "symmetry": "Au", "relative_intensity": null, "raman_active": false, "kinetic_energy": "O 75%", "motion": "shifts OH groups"}, {"frequency_cm-1": 337, "symmetry": "B3u (∥ a)", "relative_intensity": 2, "raman_active": false, "kinetic_energy": "O 83%", "motion": "shifts OH groups"}, {"frequency_cm-1": 342, "symmetry": "B1u (∥ c)", "relative_intensity": 5, "raman_active": false, "kinetic_energy": "O 80%", "motion": "shifts OH groups"}, {"frequency_cm-1": 343, "symmetry": "B1g", "relative_intensity": null, "raman_active": true, "kinetic_energy": "O 87%", "motion": "shifts OH groups"}, {"frequency_cm-1": 343, "symmetry": "B3g", "relative_intensity": null, "raman_active": true, "kinetic_energy": "O 86%", "motion": "shifts OH groups"}, {"frequency_cm-1": 357, "symmetry": "Ag", "relative_intensity": null, "raman_active": true, "kinetic_energy": "O 96%", "motion": "shifts OH groups"}, {"frequency_cm-1": 359, "symmetry": "B2g", "relative_intensity": null, "raman_active": true, "kinetic_energy": "O 95%", "motion": "shifts OH groups"}, {"frequency_cm-1": 373, "symmetry": "B1g", "relative_intensity": null, "raman_active": true, "kinetic_energy": "O 95%", "motion": "shifts OH groups"}, {"frequency_cm-1": 373, "symmetry": "B3g", "relative_intensity": null, "raman_active": true, "kinetic_energy": "O 95%", "motion": "shifts OH groups"}, {"frequency_cm-1": 385, "symmetry": "B3u (∥ a)", "relative_intensity": 0, "raman_active": false, "kinetic_energy": "O 88%", "motion": "shifts OH groups"}, {"frequency_cm-1": 388, "symmetry": "B1u (∥ c)", "relative_intensity": 1, "raman_active": false, "kinetic_energy": "O 88%", "motion": "shifts OH groups"}, {"frequency_cm-1": 403, "symmetry": "B3u (∥ a)", "relative_intensity": 0, "raman_active": false, "kinetic_energy": "O 73%, Cu 20%", "motion": "shifts OH groups"}, {"frequency_cm-1": 407, "symmetry": "B1u (∥ c)", "relative_intensity": 10, "raman_active": false, "kinetic_energy": "O 71%, Cu 21%", "motion": "shifts OH groups"}, {"frequency_cm-1": 424, "symmetry": "Ag", "relative_intensity": null, "raman_active": true, "kinetic_energy": "O 92%", "motion": "shifts OH groups"}, {"frequency_cm-1": 432, "symmetry": "B2g", "relative_intensity": null, "raman_active": true, "kinetic_energy": "O 91%", "motion": "shifts OH groups"}, {"frequency_cm-1": 433, "symmetry": "B1u (∥ c)", "relative_intensity": 1, "raman_active": false, "kinetic_energy": "O 98%", "motion": "bends SO₄ groups"}, {"frequency_cm-1": 437, "symmetry": "B2u (∥ b)", "relative_intensity": 2, "raman_active": false, "kinetic_energy": "O 97%", "motion": "bends SO₄ groups"}, {"frequency_cm-1": 438, "symmetry": "Au", "relative_intensity": null, "raman_active": false, "kinetic_energy": "O 95%", "motion": "bends SO₄ groups"}, {"frequency_cm-1": 438, "symmetry": "B3g", "relative_intensity": null, "raman_active": true, "kinetic_energy": "O 99%", "motion": "bends SO₄ groups"}, {"frequency_cm-1": 440, "symmetry": "B1g", "relative_intensity": null, "raman_active": true, "kinetic_energy": "O 99%", "motion": "bends SO₄ groups"}, {"frequency_cm-1": 445, "symmetry": "B3u (∥ a)", "relative_intensity": 0, "raman_active": false, "kinetic_energy": "O 96%", "motion": "bends SO₄ groups"}, {"frequency_cm-1": 445, "symmetry": "B2g", "relative_intensity": null, "raman_active": true, "kinetic_energy": "O 98%", "motion": "bends SO₄ groups"}, {"frequency_cm-1": 447, "symmetry": "Ag", "relative_intensity": null, "raman_active": true, "kinetic_energy": "O 96%", "motion": "bends SO₄ groups"}, {"frequency_cm-1": 456, "symmetry": "B2u (∥ b)", "relative_intensity": 2, "raman_active": false, "kinetic_energy": "O 76%, Cu 21%", "motion": "shifts OH groups"}, {"frequency_cm-1": 457, "symmetry": "Au", "relative_intensity": null, "raman_active": false, "kinetic_energy": "O 78%, Cu 19%", "motion": "shifts OH groups"}, {"frequency_cm-1": 481, "symmetry": "B3u (∥ a)", "relative_intensity": 10, "raman_active": false, "kinetic_energy": "O 71%, Cu 26%", "motion": "shifts OH groups"}, {"frequency_cm-1": 490, "symmetry": "B1u (∥ c)", "relative_intensity": 2, "raman_active": false, "kinetic_energy": "O 73%, Cu 23%", "motion": "shifts OH groups"}, {"frequency_cm-1": 490, "symmetry": "B3u (∥ a)", "relative_intensity": 1, "raman_active": false, "kinetic_energy": "O 83%", "motion": "shifts OH groups"}, {"frequency_cm-1": 493, "symmetry": "B2u (∥ b)", "relative_intensity": 5, "raman_active": false, "kinetic_energy": "O 77%, Cu 18%", "motion": "shifts OH groups"}, {"frequency_cm-1": 494, "symmetry": "Ag", "relative_intensity": null, "raman_active": true, "kinetic_energy": "O 96%", "motion": "shifts OH groups"}, {"frequency_cm-1": 494, "symmetry": "B2g", "relative_intensity": null, "raman_active": true, "kinetic_energy": "O 96%", "motion": "shifts OH groups"}, {"frequency_cm-1": 494, "symmetry": "Au", "relative_intensity": null, "raman_active": false, "kinetic_energy": "O 78%, Cu 18%", "motion": "shifts OH groups"}, {"frequency_cm-1": 500, "symmetry": "B1u (∥ c)", "relative_intensity": 9, "raman_active": false, "kinetic_energy": "O 81%", "motion": "shifts OH groups"}, {"frequency_cm-1": 505, "symmetry": "B3g", "relative_intensity": null, "raman_active": true, "kinetic_energy": "O 95%", "motion": "shifts OH groups"}, {"frequency_cm-1": 507, "symmetry": "B1g", "relative_intensity": null, "raman_active": true, "kinetic_energy": "O 96%", "motion": "shifts OH groups"}, {"frequency_cm-1": 599, "symmetry": "Ag", "relative_intensity": null, "raman_active": true, "kinetic_energy": "O 71%, S 28%", "motion": "bends SO₄ groups"}, {"frequency_cm-1": 600, "symmetry": "B1g", "relative_intensity": null, "raman_active": true, "kinetic_energy": "H 66%, O 26%", "motion": "turns OH groups"}, {"frequency_cm-1": 601, "symmetry": "B3u (∥ a)", "relative_intensity": 3, "raman_active": false, "kinetic_energy": "O 72%, S 27%", "motion": "bends SO₄ groups"}, {"frequency_cm-1": 601, "symmetry": "B1u (∥ c)", "relative_intensity": 2, "raman_active": false, "kinetic_energy": "O 71%, S 28%", "motion": "bends SO₄ groups"}, {"frequency_cm-1": 602, "symmetry": "B3g", "relative_intensity": null, "raman_active": true, "kinetic_energy": "H 68%, O 25%", "motion": "turns OH groups"}, {"frequency_cm-1": 602, "symmetry": "B2u (∥ b)", "relative_intensity": 31, "raman_active": false, "kinetic_energy": "H 46%, O 39%"}, {"frequency_cm-1": 603, "symmetry": "B2g", "relative_intensity": null, "raman_active": true, "kinetic_energy": "O 74%, S 25%", "motion": "bends SO₄ groups"}, {"frequency_cm-1": 604, "symmetry": "Au", "relative_intensity": null, "raman_active": false, "kinetic_energy": "H 56%, O 32%", "motion": "turns OH groups"}, {"frequency_cm-1": 611, "symmetry": "B3g", "relative_intensity": null, "raman_active": true, "kinetic_energy": "O 58%, S 22%, H 20%", "motion": "bends SO₄ groups"}, {"frequency_cm-1": 614, "symmetry": "B2u (∥ b)", "relative_intensity": 8, "raman_active": false, "kinetic_energy": "O 45%, H 40%"}, {"frequency_cm-1": 615, "symmetry": "Au", "relative_intensity": null, "raman_active": false, "kinetic_energy": "O 53%, H 30%, S 16%", "motion": "bends SO₄ groups"}, {"frequency_cm-1": 615, "symmetry": "B1g", "relative_intensity": null, "raman_active": true, "kinetic_energy": "O 58%, H 23%, S 19%", "motion": "bends SO₄ groups"}, {"frequency_cm-1": 616, "symmetry": "Ag", "relative_intensity": null, "raman_active": true, "kinetic_energy": "O 75%, S 24%", "motion": "bends SO₄ groups"}, {"frequency_cm-1": 616, "symmetry": "B1u (∥ c)", "relative_intensity": 8, "raman_active": false, "kinetic_energy": "O 75%, S 24%", "motion": "bends SO₄ groups"}, {"frequency_cm-1": 618, "symmetry": "B3u (∥ a)", "relative_intensity": 3, "raman_active": false, "kinetic_energy": "O 75%, S 22%", "motion": "bends SO₄ groups"}, {"frequency_cm-1": 623, "symmetry": "B2g", "relative_intensity": null, "raman_active": true, "kinetic_energy": "O 78%, S 20%", "motion": "bends SO₄ groups"}, {"frequency_cm-1": 786, "symmetry": "Ag", "relative_intensity": null, "raman_active": true, "kinetic_energy": "H 91%", "motion": "turns OH groups"}, {"frequency_cm-1": 792, "symmetry": "B1u (∥ c)", "relative_intensity": 26, "raman_active": false, "kinetic_energy": "H 90%", "motion": "turns OH groups"}, {"frequency_cm-1": 795, "symmetry": "B2g", "relative_intensity": null, "raman_active": true, "kinetic_energy": "H 90%", "motion": "turns OH groups"}, {"frequency_cm-1": 795, "symmetry": "B3g", "relative_intensity": null, "raman_active": true, "kinetic_energy": "H 95%", "motion": "turns OH groups"}, {"frequency_cm-1": 796, "symmetry": "B1g", "relative_intensity": null, "raman_active": true, "kinetic_energy": "H 94%", "motion": "turns OH groups"}, {"frequency_cm-1": 796, "symmetry": "B3u (∥ a)", "relative_intensity": 7, "raman_active": false, "kinetic_energy": "H 89%", "motion": "turns OH groups"}, {"frequency_cm-1": 813, "symmetry": "B2u (∥ b)", "relative_intensity": 0, "raman_active": false, "kinetic_energy": "H 93%", "motion": "turns OH groups"}, {"frequency_cm-1": 813, "symmetry": "Au", "relative_intensity": null, "raman_active": false, "kinetic_energy": "H 93%", "motion": "turns OH groups"}, {"frequency_cm-1": 862, "symmetry": "B2g", "relative_intensity": null, "raman_active": true, "kinetic_energy": "H 91%", "motion": "turns OH groups"}, {"frequency_cm-1": 864, "symmetry": "Ag", "relative_intensity": null, "raman_active": true, "kinetic_energy": "H 91%", "motion": "turns OH groups"}, {"frequency_cm-1": 872, "symmetry": "B1u (∥ c)", "relative_intensity": 34, "raman_active": false, "kinetic_energy": "H 88%", "motion": "turns OH groups"}, {"frequency_cm-1": 875, "symmetry": "B3u (∥ a)", "relative_intensity": 9, "raman_active": false, "kinetic_energy": "H 89%", "motion": "turns OH groups"}, {"frequency_cm-1": 879, "symmetry": "Ag", "relative_intensity": null, "raman_active": true, "kinetic_energy": "H 86%", "motion": "turns OH groups"}, {"frequency_cm-1": 886, "symmetry": "B1u (∥ c)", "relative_intensity": 8, "raman_active": false, "kinetic_energy": "H 84%", "motion": "turns OH groups"}, {"frequency_cm-1": 890, "symmetry": "B3u (∥ a)", "relative_intensity": 2, "raman_active": false, "kinetic_energy": "H 87%", "motion": "turns OH groups"}, {"frequency_cm-1": 897, "symmetry": "B2g", "relative_intensity": null, "raman_active": true, "kinetic_energy": "H 90%", "motion": "turns OH groups"}, {"frequency_cm-1": 949, "symmetry": "B1g", "relative_intensity": null, "raman_active": true, "kinetic_energy": "H 94%", "motion": "turns OH groups"}, {"frequency_cm-1": 949, "symmetry": "B3g", "relative_intensity": null, "raman_active": true, "kinetic_energy": "H 95%", "motion": "turns OH groups"}, {"frequency_cm-1": 961, "symmetry": "Au", "relative_intensity": null, "raman_active": false, "kinetic_energy": "H 92%", "motion": "turns OH groups"}, {"frequency_cm-1": 962, "symmetry": "B2u (∥ b)", "relative_intensity": 5, "raman_active": false, "kinetic_energy": "H 93%", "motion": "turns OH groups"}, {"frequency_cm-1": 1023, "symmetry": "B3u (∥ a)", "relative_intensity": 0, "raman_active": false, "kinetic_energy": "O 99%", "motion": "stretches S–O symmetrically"}, {"frequency_cm-1": 1024, "symmetry": "B2g", "relative_intensity": null, "raman_active": true, "kinetic_energy": "O 99%", "motion": "stretches S–O symmetrically"}, {"frequency_cm-1": 1029, "symmetry": "Ag", "relative_intensity": null, "raman_active": true, "kinetic_energy": "O 99%", "motion": "stretches S–O symmetrically"}, {"frequency_cm-1": 1029, "symmetry": "B1u (∥ c)", "relative_intensity": 0, "raman_active": false, "kinetic_energy": "O 99%", "motion": "stretches S–O symmetrically"}, {"frequency_cm-1": 1089, "symmetry": "Ag", "relative_intensity": null, "raman_active": true, "kinetic_energy": "O 54%, S 40%", "motion": "stretches S–O antisymmetrically"}, {"frequency_cm-1": 1090, "symmetry": "B1u (∥ c)", "relative_intensity": 21, "raman_active": false, "kinetic_energy": "O 54%, S 40%", "motion": "stretches S–O antisymmetrically"}, {"frequency_cm-1": 1092, "symmetry": "B2u (∥ b)", "relative_intensity": 100, "raman_active": false, "kinetic_energy": "O 57%, S 42%", "motion": "stretches S–O antisymmetrically"}, {"frequency_cm-1": 1094, "symmetry": "B3g", "relative_intensity": null, "raman_active": true, "kinetic_energy": "O 57%, S 42%", "motion": "stretches S–O antisymmetrically"}, {"frequency_cm-1": 1106, "symmetry": "Au", "relative_intensity": null, "raman_active": false, "kinetic_energy": "O 55%, S 43%", "motion": "stretches S–O antisymmetrically"}, {"frequency_cm-1": 1109, "symmetry": "B1g", "relative_intensity": null, "raman_active": true, "kinetic_energy": "O 55%, S 43%", "motion": "stretches S–O antisymmetrically"}, {"frequency_cm-1": 1136, "symmetry": "B3u (∥ a)", "relative_intensity": 100, "raman_active": false, "kinetic_energy": "O 55%, S 42%", "motion": "stretches S–O antisymmetrically"}, {"frequency_cm-1": 1150, "symmetry": "B1u (∥ c)", "relative_intensity": 28, "raman_active": false, "kinetic_energy": "O 53%, S 41%", "motion": "stretches S–O antisymmetrically"}, {"frequency_cm-1": 1151, "symmetry": "Ag", "relative_intensity": null, "raman_active": true, "kinetic_energy": "O 54%, S 42%", "motion": "stretches S–O antisymmetrically"}, {"frequency_cm-1": 1160, "symmetry": "B3u (∥ a)", "relative_intensity": 0, "raman_active": false, "kinetic_energy": "O 53%, S 41%", "motion": "stretches S–O antisymmetrically"}, {"frequency_cm-1": 1162, "symmetry": "B2g", "relative_intensity": null, "raman_active": true, "kinetic_energy": "O 53%, S 42%", "motion": "stretches S–O antisymmetrically"}, {"frequency_cm-1": 1216, "symmetry": "B2g", "relative_intensity": null, "raman_active": true, "kinetic_energy": "O 56%, S 43%", "motion": "stretches S–O antisymmetrically"}, {"frequency_cm-1": 3547, "symmetry": "B3u (∥ a)", "relative_intensity": 51, "raman_active": false, "kinetic_energy": "H 94%", "motion": "stretches O–H"}, {"frequency_cm-1": 3550, "symmetry": "B1u (∥ c)", "relative_intensity": 31, "raman_active": false, "kinetic_energy": "H 94%", "motion": "stretches O–H"}, {"frequency_cm-1": 3552, "symmetry": "Ag", "relative_intensity": null, "raman_active": true, "kinetic_energy": "H 94%", "motion": "stretches O–H"}, {"frequency_cm-1": 3562, "symmetry": "B2g", "relative_intensity": null, "raman_active": true, "kinetic_energy": "H 94%", "motion": "stretches O–H"}, {"frequency_cm-1": 3720, "symmetry": "B2u (∥ b)", "relative_intensity": 2, "raman_active": false, "kinetic_energy": "H 94%", "motion": "stretches O–H"}, {"frequency_cm-1": 3720, "symmetry": "Au", "relative_intensity": null, "raman_active": false, "kinetic_energy": "H 94%", "motion": "stretches O–H"}, {"frequency_cm-1": 3721, "symmetry": "B3g", "relative_intensity": null, "raman_active": true, "kinetic_energy": "H 94%", "motion": "stretches O–H"}, {"frequency_cm-1": 3721, "symmetry": "B1g", "relative_intensity": null, "raman_active": true, "kinetic_energy": "H 94%", "motion": "stretches O–H"}, {"frequency_cm-1": 3732, "symmetry": "B3u (∥ a)", "relative_intensity": 18, "raman_active": false, "kinetic_energy": "H 94%", "motion": "stretches O–H"}, {"frequency_cm-1": 3735, "symmetry": "Ag", "relative_intensity": null, "raman_active": true, "kinetic_energy": "H 94%", "motion": "stretches O–H"}, {"frequency_cm-1": 3736, "symmetry": "B1u (∥ c)", "relative_intensity": 0, "raman_active": false, "kinetic_energy": "H 94%", "motion": "stretches O–H"}, {"frequency_cm-1": 3736, "symmetry": "B2g", "relative_intensity": null, "raman_active": true, "kinetic_energy": "H 94%", "motion": "stretches O–H"}]}, "structure": {"cell": {"a": 14.09, "b": 6.174, "c": 6.322}, "sites": [["Tb", "4c", 0.081, 0.25, 0.4356], ["Cu", "4a", 0, 0, 0], ["H", "4c", 0.1325, 0.25, -0.0414], ["H", "8d", 0.1012, 0.5719, 0.719], ["S", "4c", 0.3064, 0.25, 0.7312], ["O", "4c", 0.0801, 0.25, 0.0591], ["O", "4c", 0.2021, 0.25, 0.6988], ["O", "4c", 0.3575, 0.25, 0.5284], ["O", "8d", 0.0383, 0.512, 0.6999], ["O", "8d", 0.169, 0.5556, 0.3569]], "relaxed_in": "r²SCAN", "starting_structure": "a measured one from the Crystallography Open Database"}, "ground_state": {"method": "r²SCAN", "program": "our DFT code", "energy_above_hull_meV_per_atom": 2, "magnetic_order_without_4f_moments": "ferromagnetic", "kind_of_order_is_decided_in_this_method": false}, "notes_on_the_results": {"notes": ["The second strongest line, at 1136 cm⁻¹, is 100% as strong as the strongest, so a small error could make them change places.", "The Born charges, as means over directions and each element's atoms, are 3.96 for Tb, 1.79 for Cu, 0.45 for H, 4.06 for S and −1.59 for O. A line's dipole needn't follow from the mean Born charges, since their principal values run from 1.44 to 2.06 for Cu, from 0.25 to 1.04 for H and from −3.26 to −0.89 for O.", "The remaining notes are on the crystal's structure and ground state.", "The magnetic order is undecided, since the lowest states are too close to rank with confidence.", "Without a U, the gap in r²SCAN of a compound with moments on an open d shell can be several times too narrow."]}, "run_times": {"this_property": ["Our DFT code, r²SCAN finite-difference Γ-point phonons with their ground state (52 atoms, 36 k-points, spin-polarised): 73 min on 16 vCPUs (Intel Xeon).", "Our DFT code, r²SCAN single point with Berry-phase polarisation, 46 runs (52 atoms, 50 k-points, spin-polarised): 28 s to 5.9 min each on 16 vCPUs, summing to 91 min.", "Our DFT code, HSE06 single point (52 atoms, 8 k-points, spin-polarised): 5.7 min on 16 vCPUs (Intel Xeon).", "Our DFT code, HSE06 DFPT permittivity and Born charges with their ground state (52 atoms, 8 k-points, spin-polarised): 15 min on 32 vCPUs (AMD EPYC).", "Together these used 53 vCPU-hours."]}}